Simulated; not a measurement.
{"formula": "MgPd7Sb2As2", "space_group": "I4/mmm", "property": "Bader charges", "method": {"name": "r²SCAN, with Bader's analysis of the density", "program": "our DFT code", "known_error": "In our tests on over 100 crystals, our DFT code's and VASP's mean charges of an element differed by 0.01 e in the median, and by about 0.3 e at most, in perchlorates, where our DFT code's match a calculation with all the electrons."}, "notes": ["Sites are numbered by element in the order of the structure's list, and are given only where an element's atoms differ by 0.05 e or more.", "A Bader charge is not an oxidation state: in a salt it's usually smaller, and in an alloy it also counts how the atoms share the space.", "Our own script averages the atoms' charges, and gives any maximum of the density on a bond between two like atoms of a non-metal or metalloid to those atoms.", "Electrons between the atoms, as in an electride, count as an atom's unless the density has a maximum there.", "The values leave out spin–orbit coupling."], "structure": {"cell": {"a": 3.893, "c": 30.176}, "sites": [["Mg", "2a", 0, 0, 0], ["Pd", "2b", 0, 0, 0.5], ["Pd", "4e", 0, 0, 0.302], ["Pd", "8g", 0, 0.5, 0.0677], ["Sb", "4e", 0, 0, 0.2133], ["As", "4e", 0, 0, 0.384]], "relaxed_in": "r²SCAN", "starting_structure": "a calculated one from the Alexandria database"}, "values": {"mean_charges_e": {"Mg": 1.62, "Pd": -0.4, "Sb": 0.41, "As": 0.16}, "charges_of_unlike_sites_e": {"Pd1": -0.68, "Pd2": -0.39, "Pd3": -0.33}, "mean_basin_volumes_Å3": {"Mg": 5.4, "Pd": 19.0, "Sb": 24.6, "As": 20.6}}, "ground_state": {"method": "r²SCAN", "program": "our DFT code", "energy_above_hull_meV_per_atom": 85, "magnetic_order": "none"}, "run_times": {"this_property": ["Our DFT code, r²SCAN single point with Bader charges (12 atoms, 400 k-points): 26 s on 4 vCPUs (Intel Xeon)."]}}